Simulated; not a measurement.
{"formula": "Ti6RuSn2", "space_group": "P-62m", "property": "electric field gradients and quadrupole couplings", "method": {"name": "r²SCAN", "program": "dft", "known_error": "In our tests on 74 crystals, none a known magnet or with a U, 83 quadrupole couplings lay typically 10% from the measured ones, but small ones can be far off, and in four salts with nearly degenerate d orbitals Fe's Mössbauer splittings were mostly 1.6 to 3 times too large."}, "notes": ["The gradients are for atoms at rest. Vzz is the tensor's principal value of largest size. A coupling is the size of eQVzz/h, for the isotope's tabulated quadrupole moment Q (Stone, IAEA, INDC(NDS)-0833, 2021). A site's number counts its element's sites in the structure's order.", "Spin–orbit coupling is left out, which can move the gradients at and beside Sn. In our tests it moved some heavy elements' by next to nothing, and Bi's in Bi₂Se₃ by over half.", "The gradients are those of the magnetic state, whose order, uneven filling of the orbitals or slight distortion can give a site a gradient or an asymmetry that the structure's symmetry forbids. Where it makes a site's atoms differ, the largest is given. An NQR line leaves out the hyperfine field of that order, which would split it."], "caution": "Some of these results are doubtful; see the notes after them.", "structure": {"cell": {"a": 7.652, "c": 3.172}, "sites": [["Ti", "3f", 0.3825, 0, 0], ["Ti", "3g", 0.7457, 0, 0.5], ["Ru", "1a", 0, 0, 0], ["Sn", "2d", "1/3", "2/3", 0.5]], "relaxed_in": "r²SCAN", "starting_structure": "a calculated one from the Alexandria database"}, "values": {"sites": {"Ti1": {"Vzz_1e21_V_per_m2": 3.54, "asymmetry": 0.53, "Vzz_axis": "at right angles to c", "isotope": "49Ti", "quadrupole_coupling_size_MHz": 21.1, "highest_NQR_line_MHz": 4.4}, "Ti2": {"Vzz_1e21_V_per_m2": -2.22, "asymmetry": 0.44, "Vzz_axis": "along c", "isotope": "49Ti", "quadrupole_coupling_size_MHz": 13.2, "highest_NQR_line_MHz": 2.78}, "Ru": {"Vzz_1e21_V_per_m2": 14.4, "asymmetry": 0.0, "isotope": "101Ru", "quadrupole_coupling_size_MHz": 160, "highest_NQR_line_MHz": 48.0}, "Sn": {"Vzz_1e21_V_per_m2": 19.1, "asymmetry": 0.0}}}, "ground_state": {"method": "r²SCAN", "program": "dft", "energy_above_hull_meV_per_atom": 104, "magnetic_order": "antiferromagnetic"}, "notes_on_the_results": {"notes": ["At Ru and Sn, a coarser mesh of k-points may change the gradient by up to a quarter, or by 0.04 × 10²¹ V/m² where it is small.", "The remaining notes are on the crystal's structure and ground state.", "Only some starts reach its moments, and DFT often gives such a metal moments that the real one lacks, so this one's may not be real."]}, "run_times": {"this_property": ["r²SCAN single point with electric field gradients, 2 runs (18 atoms, spin-polarised): 4.7 min (600 k-points) and 5.8 min (300 k-points) on 16 vCPUs (Intel Xeon)."]}}